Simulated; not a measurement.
{"formula": "BaSi4O9", "space_group": "P321", "property": "piezoelectric response", "method": {"name": "r²SCAN, from the Berry phases and stresses of strained cells, the Born charges and the vibrations at Γ, at 0 K", "program": "dft", "known_error": "In our tests of r²SCAN on three crystals like wurtzite, d₃₃ was 2 to 20% from the measured one, and a soft crystal's coefficients, or those whose electrons' and atoms' parts largely cancel, can be much further off."}, "notes": ["The coefficients are the independent ones of one domain, in Voigt's notation, with x along a and y in the plane of a and b. e is for a held strain, and d for a free crystal.", "The remaining notes are on the crystal's structure and ground state.", "The measured crystal that matches it was made under high pressure, and may be only metastable at normal pressure.", "A real form can lie above another if it is made at high pressure or temperature. DFT can also misrank two forms, as r²SCAN puts rutile above anatase, and hcp Co above bcc.", "The gap in r²SCAN is typically 20 to 30% too narrow, by our tests."], "caution": "Some of these results are doubtful; see the notes after them.", "values": {"largest_longitudinal_e_C_per_m2": 0.01, "largest_longitudinal_d_pC_per_N": 0.1, "largest_shear_d_pC_per_N": 0.3, "size_of_hydrostatic_d_pC_per_N": 0.0, "largest_longitudinal_g_mV_m_per_N": 1.0, "largest_thickness_coupling_k2_percent": 0.0, "largest_shear_thickness_coupling_k2_percent": 0.0, "largest_clamped_film_e31f_C_per_m2": 0.03, "largest_harvesting_figure_GPa": 0.0, "e_C_per_m2": {"e11": -0.01, "e14": -0.02}, "d_pC_per_N": {"d11": -0.1, "d14": -0.3}, "elastic_constants_GPa": {"C11": 218, "C12": 71.8, "C13": 71.7, "C33": 228, "C44": 75.3, "C14": -4.9}}, "structure": {"cell": {"a": 11.266, "c": 4.487}, "sites": [["Ba", "3e", 0.3343, 0, 0], ["Si", "1a", 0, 0, 0], ["Si", "2d", "1/3", "2/3", 0.9032], ["Si", "3f", 0.8188, 0, 0.5], ["Si", "6g", 0.1477, 0.6649, 0.4125], ["O", "3f", 0.5289, 0, 0.5], ["O", "6g", 0.0713, 0.1491, 0.7657], ["O", "6g", 0.1114, 0.7863, 0.33], ["O", "6g", 0.186, 0.6018, 0.1308], ["O", "6g", 0.2586, 0.7406, 0.6759]], "relaxed_in": "r²SCAN", "starting_structure": "a measured one from the Crystallography Open Database"}, "ground_state": {"method": "r²SCAN", "program": "dft", "energy_above_hull_meV_per_atom": 30, "magnetic_order": "none"}, "notes_on_the_results": {"notes": ["The longitudinal e is largest in size along a, at −0.01 C/m². Of that, −0.04 comes from the electrons with the atoms held, and +0.03 from the atoms' shifts.", "A plate's most nearly longitudinal thickness vibration has a coupling k² of under 0.1%, however the plate is cut. A shear thickness vibration's k² is under 0.1% in any cut.", "In a film that its substrate holds in the plane, the transverse coefficient e₃₁,f, which is the charge on its faces for a stretch in the plane, is up to 0.03 C/m² in size, with the film's normal along a. The harvesting figure e₃₁,f²/ε is under 0.1 GPa.", "In size, the largest longitudinal d is 0.1 pC/N, along a. The largest voltage coefficient g of a plate with electrodes on its faces, which is d over the free crystal's permittivity, both along its normal, is 1.0 mV m/N, along a. The largest shear coefficient of any cut is 0.3 pC/N in size, with the field along (x, y, z) = (0.00, −0.98, 0.22), and the shear in the plane normal to the field. The crystal isn't polar, so an equal pressure on all sides gives no polarisation.", "No total e here reaches 0.1 C/m², and two programs' values can differ by 0.02 C/m², so e and the figures that follow from it are rough.", "The remaining notes are on the crystal's structure and ground state.", "The crystal's relaxation began in space group P3 with 42 atoms in the primitive cell, and ended within 0.03 Å of the higher symmetry of space group P321.", "Another structure of this formula, one from the Materials Project in space group P-6c2, lies 21 meV per atom below the crystal."]}, "run_times": {"this_property": ["r²SCAN DFPT Γ-point phonons, permittivity and Born charges with their ground state (42 atoms, 20 k-points): 46 min on 16 vCPUs (AMD EPYC).", "r²SCAN single point with Berry-phase polarisation, 5 runs (42 atoms, 54 k-points): 53 s to 2.0 min each on 16 vCPUs (AMD EPYC), summing to 6.0 min.", "Together these used 14 vCPU-hours."]}}